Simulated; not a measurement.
{"formula": "KNb5O13", "space_group": "Pbcm", "property": "band gap", "method": {"name": "HSE06, without phonons or spin–orbit coupling, but for the values that name the coupling", "program": "dft", "known_error": "In our tests on 25 oxides of early transition metals to which it gave 2 to 4 eV, HSE06 missed the measured gap, mostly an edge of absorption, by 0.4 eV on average, and was usually too wide."}, "notes": ["HSE06's band edges were sought on its k-mesh, at points where the ground state's bands lie at or near their edges, and where its own levels pointed to a narrower gap. So a place that symmetry doesn't fix is usually taken from those bands, and is only rough.", "Coordinates of k are in the reciprocal axes of the conventional cell."], "values": {"band_gap_eV": 3.98, "gap_type": "indirect", "valence_top_at": "Γ", "conduction_bottom_at": "near k = (0, 0.42, 0)", "least_direct_gap_eV": 4.03, "least_direct_gap_at": "near k = (0, 0.26, 0)", "band_gap_with_spin_orbit_eV": 3.98}, "structure": {"cell": {"a": 5.693, "b": 10.778, "c": 16.814}, "sites": [["K", "4d", 0.2106, 0.1744, 0.25], ["Nb", "4c", 0.324, 0.25, 0], ["Nb", "8e", 0.1671, 0.5653, 0.0766], ["Nb", "8e", 0.3411, 0.6325, 0.6369], ["O", "4d", 0.368, 0.8455, 0.25], ["O", "8e", 0.091, 0.5168, 0.6363], ["O", "8e", 0.1284, 0.7181, 0.1268], ["O", "8e", 0.1286, 0.107, 0.504], ["O", "8e", 0.3571, 0.6232, 0.5125], ["O", "8e", 0.406, 0.2474, 0.11], ["O", "8e", 0.4076, 0.0047, 0.6364]], "relaxed_in": "r²SCAN", "starting_structure": "a measured one from the Crystallography Open Database"}, "ground_state": {"method": "r²SCAN", "program": "dft", "energy_above_hull_meV_per_atom": 0, "band_gap_eV": 2.98, "magnetic_order": "none"}, "notes_on_the_results": {"notes": ["At their nearest, the two edges' k-points lie 0.24 Å⁻¹ apart.", "Spin–orbit coupling doesn't change the gap in r²SCAN on this structure, and so is taken not to change HSE06's."]}, "run_times": {"this_property": ["HSE06 single point with band energies (76 atoms, 6 k-points, bands at 9 k-points): 1.9 min on 32 vCPUs (Intel Xeon).", "r²SCAN+SOC single point with band energies (76 atoms, 12 k-points, with a search for the band edges over many further k-points): 63 s on 16 vCPUs (AMD EPYC).", "Together these used 76 vCPU-minutes.", "Of these, the runs added for a study of the band edges with spin–orbit coupling (methods run: r²SCAN+SOC) used 17 vCPU-minutes.", "A calculation may also rest on runs that weren't added for it."]}}